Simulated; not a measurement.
{"formula": "Au2Zn3", "space_group": "Fdd2", "property": "optical response and colour of a metal", "method": {"name": "r²SCAN", "program": "our DFT code", "known_error": "In our tests on 21 metals, its reflectance near 633 nm missed the measured one by 4 percentage points in the median, but by 19 to 28 in copper, TiN and AuAl₂, and in an earlier test by 38 in VN."}, "notes": ["The spectrum is that of independent particles, without local fields or spin–orbit coupling. The free electrons' damping isn't calculated, but taken as 0.1 eV. The transitions between bands are smeared by 0.1 eV, and their lifetimes, which would smooth peaks and dips, are left out.", "A reflectance is a flat surface's at normal incidence, and the colour is that of its mirror reflection in daylight. They and ε are means over polarisations. The film is free-standing and has that mean ε, and the sunlight is AM1.5G. The sphere is far smaller than the wavelength, and a value for a range is a mean over photon energy. The dip is the lowest clear local minimum from 390 to 750 nm, and its place is only rough.", "r²SCAN puts the filled d bands of Au too high, so any transitions from them begin too low, in a true metal by some tenths of an eV.", "The lowest plasmon is taken as the first energy at which ε₁ rises through zero with an ε₂ under 2, or under 5 if that zero is sharp. The strongest peak of energy loss can lie far higher. Over 8 eV ε₁ often grazes zero, so the plasmon can be many eV wide, and another zero could have counted. Its energy hasn't been tested against measurement."], "structure": {"cell": {"a": 9.281, "b": 13.237, "c": 5.007}, "sites": [["Au", "16b", 0.0327, 0.1963, 0], ["Zn", "8a", 0, 0, 0.0716], ["Zn", "16b", 0.0448, 0.0994, 0.5335]], "relaxed_in": "r²SCAN", "starting_structure": "a calculated one from the Alexandria database"}, "values": {"unscreened_plasma_energy_of_free_electrons_eV": 6.22, "least_unscreened_plasma_energy_over_polarisations_eV": 6.03, "polarisation_of_plasmon_and_onset": "none, as they are those of the mean ε", "lowest_plasmon_eV": 11.24, "interband_onset_eV": null, "reflectance_percent": {"450 nm": 76, "550 nm": 74, "633 nm": 72, "650 nm": 72}, "permittivity_at_633_nm": {"ε1": -17, "ε2": 28}, "dip_in_reflectance": {"wavelength_nm": 610, "reflectance_percent": 72}, "interband_ε2": {"0.5 eV": 84, "0.75 eV": 94, "1 eV": 60, "1.25 eV": 47, "1.5 eV": 39, "2 eV": 28, "3 eV": 10, "5 eV": 3.2}, "plasmonic_quality_−ε1/ε2_at_633_nm": 0.6, "colour_CIELAB": {"L*": 89, "a*": -1, "b*": -2, "C*": 2}, "sunlight_absorbed_by_an_opaque_piece_percent": 24, "daylight_through_a_10_nm_film_percent": 13, "width_of_hyperbolic_range_eV": 0.0, "absorption_of_a_small_sphere_in_water_um2_per_um3": {"400 to 700 nm": 8.9, "700 to 1350 nm": 2.8}, "mean_interband_ε2_from_800_to_2500_nm": 66}, "ground_state": {"method": "r²SCAN", "program": "our DFT code", "energy_above_hull_meV_per_atom": 36, "magnetic_order": "none"}, "repeats": [{"of": "a metal's optical spectrum", "report": ["Where the record gives no value, any figure that this repeat has for it isn't a value either.", "Optical spectrum by independent particles, in VASP with r²SCAN, on the structure that r²SCAN relaxed in our DFT code, without local fields or spin–orbit coupling. It takes from our DFT code what the highest bands add to ε₁. The free electrons' damping isn't calculated, but taken as 0.1 eV. VASP smears the transitions by 0.22 eV, against 0.1 in our DFT code, so more of the lowest ones' absorption can show at 0.5 eV. VASP's usual k-meshes left some of the spectrum's values unsettled, so they are all from a denser run.", "The free electrons' plasma energy is 5.68 eV (5.6 along a, 5.3 along b and 6.0 along c). The plasmon is given for light polarised along c, where the crystal conducts best. With the other transitions, the lowest plasmon lies at 10.84 eV, where that polarisation's ε₁ rises through zero and ε₂, with the free electrons' part, is 2.0.", "The transitions between bands give a mean ε₂ of 94 at 0.5 eV, 66 at 1 eV, 29 at 2 eV, 10 at 3 eV and 3.1 at 5 eV. For light polarised along c, their ε₂ is already over 1 at 0.3 eV, the lowest energy that is looked at, so no onset is given. A clear window, in which it stays under 1 just above the plasmon, is looked for only where the plasmon lies under 5 eV.", "At 633 nm (1.96 eV) the mean ε is −17 + 30i, so that −ε₁/ε₂ is 0.58, and a flat surface reflects 72%, as a mean over polarisations. By axis, ε is −27 + 25i along a, −14 + 35i along b and −11 + 30i along c. By axis it reflects 79% along a, 70% along b and 67% along c, a contrast of 12 points.", "It reflects 75% at 450 nm, 73% at 550 nm and 72% at 650 nm. In daylight that is a lightness L* of 89, with a* = −1 (red is positive and green negative) and b* = −1 (yellow is positive and blue negative), for a chroma of 1.", "An opaque piece absorbs 25% of sunlight (AM1.5G), and a free film 10 nm thick, with its ε averaged over directions, would pass 14% of daylight.", "A sphere of it in water, far smaller than the wavelength, has a cross-section for absorption, in μm² for each μm³, of 9.1 from 400 to 700 nm and 2.8 from 700 to 1350 nm, as means over photon energy. Between 0.5 and 5 eV its most prominent peak is at 4.75 eV, where it is 155 and ε is −3.3 + 2.9i for the polarisation that absorbs most. The sphere's plasmon needs ε₁ near −3.5 and a small ε₂.", "From 800 to 2500 nm the transitions between bands give a mean ε₂ of 65. Within that range their ε₂ is 94 at 0.5 eV, 84 at 0.75 eV, 66 at 1 eV, 50 at 1.25 eV and 37 at 1.5 eV.", "Between 0.3 and 8 eV, ε₁ has opposite signs for two polarisations over no range that is 0.05 eV wide, so it isn't hyperbolic.", "These values are from the mean of the spectra on several k-meshes, whose plasma energies are 5.6, 5.6 and 5.8 eV."]}], "notes_on_the_results": {"notes": ["The free electrons' plasma energy is 6.22 eV (6.0 along a, 6.1 along b and 6.5 along c). With the transitions between bands, the lowest plasmon lies at 11.24 eV, where the mean ε₁ rises through zero and ε₂, with the free electrons' part, is 2.0.", "Up to 8 eV, the mean ε₂ of the transitions between bands has a local peak of 106 at 0.6 eV. It is already over 1 at 0.3 eV, the lowest energy that is looked at, so no onset is given. A clear window, in which it stays under 1 just above the plasmon, is looked for only where the plasmon lies under 5 eV.", "At 633 nm, by axis, ε is −27 + 23i along a, −14 + 33i along b and −10 + 29i along c. Depending on the polarisation, it reflects 80% along a, 69% along b and 66% along c, a contrast of 13 points by the unrounded values.", "Between 0.5 and 5 eV, a small sphere of it in water absorbs with its most prominent peak at 4.78 eV, where its cross-section for each volume is 155 μm² per μm³ and ε is −3.2 + 2.9i for the polarisation that absorbs most. The sphere's plasmon needs ε₁ near −3.5 and a small ε₂.", "The remaining notes are on the crystal's structure and ground state.", "Another structure of this formula, one from Alexandria in space group Cmcm, lies 36 meV per atom below the crystal."]}, "run_times": {"this_property": ["Our DFT code, r²SCAN single point with independent-particle optics (10 atoms, 480 k-points, 240-point k-mesh for the optics, 123 bands, k·p interpolation between the k-points): 3.9 min on 4 vCPUs (Intel Xeon)."]}}